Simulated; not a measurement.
{"formula": "BaAg2SiSe3S", "space_group": "Cm", "property": "Pockels effect", "method": {"name": "r²SCAN perturbation theory for χ⁽²⁾, the Raman tensors and the Born charges, and r²SCAN+rVV10 finite displacements for the vibrations at Γ, in a clamped cell at 0 K and at low optical frequency", "program": "The DFT code, with our own scripts for combining those by Veithen, Gonze and Ghosez's formula", "known_error": "In our tests of χ⁽²⁾, from which the electrons' part follows, on CdTe, ZnGeP₂, GaAs and ZnO, whose gaps in r²SCAN are under 1.5 eV, the largest entries were 1.2, 1.2, 1.35 and 3.2 times those measured with infrared light (ZnO's by Zu et al., arXiv:2304.14532), and a smaller entry was far rougher."}, "notes": ["The electrons' response keeps r²SCAN's own gap, which is about 0.9 eV on its k-mesh, though a mesh can miss the band edges. The electrons' part of r doesn't rest on the vibrations, and is given for its own best directions.", "Here x lies along a, and z is normal to a and b.", "The remaining notes are on the crystal's structure and ground state.", "r²SCAN+rVV10 puts Cu's and Ag's filled d levels too high, so such a compound's gap is typically 0.6 to 1.1 eV too narrow, and can close."], "structure": {"cell": {"a": 8.171, "b": 9.932, "c": 6.347, "beta": 129.27}, "sites": [["Ag", "4b", 0, 0.2435, 0], ["Ba", "2a", 0.4861, 0, 0.4889], ["Si", "2a", -0.0059, 0, 0.513], ["Se", "2a", 0.6525, 0, 0.1233], ["Se", "4b", 0.1473, 0.1893, 0.5059], ["S", "2a", 0.0221, 0, 0.8692]], "relaxed_in": "r²SCAN+rVV10", "starting_structure": "a calculated one from the Open Quantum Materials Database"}, "values": {"largest_r_pm_per_V": null, "largest_n3r_pm_per_V": null, "largest_n3r_over_the_permittivity_along_the_field_pm_per_V": null, "largest_electrons_part_pm_per_V": 1.36, "refractive_indices_for_light_polarised": {"at θ = 86° from z and φ = 180° from x": 2.38, "at θ = 4° from z and φ = 0° from x": 2.596, "along b": 2.612}}, "ground_state": {"method": "r²SCAN+rVV10", "program": "dft", "energy_above_hull_meV_per_atom": 11, "magnetic_order": "none"}, "notes_on_the_results": {"notes": ["No r is given. A polar vibration, at 13i cm⁻¹, is too near zero to tell whether the crystal would distort, since for such a vibration a real frequency under 20 cm⁻¹ can't be told from an imaginary one. That vibration's kinetic energy is 99% Ag."]}, "run_times": {"this_property": ["r²SCAN DFPT Raman tensors and χ⁽²⁾ with their ground state (8 atoms, 4×4×4 k-mesh, 7×7×7 k-mesh for the density and further k-points of its own for the field's response): 8.8 min on 16 vCPUs (Intel Xeon).", "r²SCAN+rVV10 finite-difference Γ-point phonons with their ground state (8 atoms, 5×5×5 k-mesh): 3.0 min on 16 vCPUs (Intel Xeon).", "r²SCAN DFPT permittivity and Born charges with their ground state (8 atoms, 5×5×5 k-mesh, further k-points of its own for the field's response): 36 s on 16 vCPUs (AMD EPYC).", "Together these used 3.3 vCPU-hours."]}}